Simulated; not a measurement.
{"material": "P-1 HfZrO₄(001) [baddeleyite (001)] on Pnma GeSe(001)", "family": "junctions of semiconductors and insulators", "design": {"substrate": "GeSe", "film": "HfZrO4", "fit": 1}, "method": "One abrupt interface between two stoichiometric slabs in vacuum, at 0 K, with the film strained to the substrate. Indices are on the axes of each space group's standard setting. Each crystal was relaxed beforehand in r²SCAN+rVV10 in VASP. The learned potential PET-MAD ranked its faces and endings, and with D3 chose the arrangement, and but for magnetic metals and some other magnets set the film's thinning and inner displacements and each slab's far face, which DFT holds as they are. r²SCAN+rVV10 in our DFT code (PAW, 480 eV, dipole correction) relaxed up to 6 Å on each side of the interface, and the same atoms of each slab alone, for up to three pairs of endings. The values are those of the pair with the highest work of separation less the cost of its two cuts, which is the potential's less what the bare slabs gain in DFT. Band edges are those of the unstrained bulk crystals in HSE06, plus any spin–orbit shift from r²SCAN in VASP, lined up by the atoms' potentials in each slab's middle, and followed to the interface along any field there.", "check_against_measurements": {"summary": "The valence offsets were compared with published measurements on 103 pairs, whatever face was measured, and the conduction offsets on 40, many of them derived from measured gaps. They were 0.91 and 0.93 eV off (root mean square). Half of the valence offsets were within 0.38 eV, but 19 missed by over 1 eV, and the worst by 3.9 eV. Sorted afterwards, those with a face that is said to be made neutral by a partly filled plane, or with a warning of a field, did no better than predicting no change, and those with a gap of over 6 eV were about 1.2 eV off. The work and the dipole are unchecked. About a fifth of the library was added after this comparison: most of its magnets, ordered alloys and semimetals, every crystal of over 24 atoms, and those with Pr, Nd or a noble gas.", "properties": {"valence offset": {"bar": "missed, with a mean error in a change of 0.92 eV, against a bar of 0.35 and 1.76 for predicting no change", "least_change_taken_as_resolved": "0.95 eV"}, "conduction offset": {"bar": "missed, with a mean error in a change of 0.70 eV, against a bar of 0.35 and 1.42 for predicting no change", "least_change_taken_as_resolved": "0.95 eV"}}}, "warnings": ["HfZrO₄ is a small ordered cell, which stands for a crystal whose mixed atoms are usually disordered. Its gap and band edges may differ from a random one's by a few tenths of an eV.", "Nothing tests how far the two crystals would react in time, or whether this interface could be grown. Other faces, endings or oxygen contents can give very different values."], "caution": "Some of these results are doubtful; see the notes after them.", "substrate": {"formula": "GeSe", "space_group": "Pnma", "lattice_lengths_A": [10.904, 3.785, 4.571], "face": "(001)", "cells_in_the_ending": 1, "outer_planes_before_relaxing": "Ge, Se₂ at 1.8 Å, Ge at 2.3 Å", "on_the_relaxed_bare_face": "each element's outermost atom lies at a depth of 0.0 Å for Ge and 1.3 Å for Se", "hse06_gap_eV": 1.33, "r2scan_rvv10_gap_without_spin_orbit_coupling_eV": 1.04, "spin_orbit_coupling_included": true, "bare_ionisation_energy_eV": 4.86, "bare_electron_affinity_eV": 3.53}, "film": {"formula": "HfZrO4", "space_group": "P-1", "lattice_lengths_A": [5.118, 5.194, 5.295], "face": "(001)", "cells_in_the_ending": 1, "outer_planes_before_relaxing": "O, ZrO at 0.8 Å, HfO at 1.6 Å, O₂ at 2.5 Å (the cut goes through a plane of O₂, and leaves it partly filled, with O)", "on_the_relaxed_bare_face": "each element's outermost atom lies at a depth of 0.0 Å for O, 0.9 Å for Zr and 1.2 Å for Hf", "note": "The lattice lengths are the unstrained crystal's, and the bare levels the strained film's.", "hse06_gap_eV": 5.37, "r2scan_rvv10_gap_without_spin_orbit_coupling_eV": 4.29, "spin_orbit_coupling_included": true, "bare_ionisation_energy_eV": 8.39, "bare_electron_affinity_eV": 3.02}, "fit": "3 cells of HfZrO₄(001) on 2 of GeSe(001), with [110] along [010], in 82.6 Å² and 224 atoms; the film is strained by +3.9% and −0.3% in the plane and −1.5% along its normal", "values": {"valence_offset_eV": -3.54, "conduction_offset_eV": 0.5, "work_of_separation_J_per_m2": 0.48, "shortest_distance_across_A": 1.98, "interface_dipole_eV": -0.01, "alignment": "straddling (type I), with the lower conduction edge in GeSe and the higher valence edge in GeSe"}, "standard_errors": {}, "definitions": {"valence_offset_eV": "The film's valence edge less the substrate's.", "conduction_offset_eV": "The film's conduction edge less the substrate's.", "work_of_separation_J_per_m2": "The energy to part the interface into two relaxed slabs, with the film still strained.", "shortest_distance_across_A": "The shortest distance between an atom of the substrate and one of the film.", "interface_dipole_eV": "How far joining raises the film's levels against the substrate's, from where a common vacuum level puts them."}, "search": ["the learned potential PET-MAD, with D3's dispersion, relaxed 32 placings of 2 pairs of endings, and has a work of separation of 0.49 J/m² for this one", "GeSe ends, before relaxing and in one cell of its face, in Ge, Se₂ at 1.8 Å, Ge at 2.3 Å", "HfZrO₄ ends, before relaxing and in one cell of its face, in O, ZrO at 0.8 Å, HfO at 1.6 Å, O₂ at 2.5 Å (the cut goes through a plane of O₂, and leaves it partly filled, with O)", "HfZrO₄'s indices are on its ordered cell's axes, and its (001) is the (001) face of its parent baddeleyite"], "other_endings": ["in the same DFT with HfZrO₄ ending in O, HfO at 0.8 Å, ZrO at 1.5 Å, O₂ at 2.5 Å (the cut goes through a plane of O₂, and leaves it partly filled, with O), which ranks 0.33 J/m² behind: valence offset −3.44 eV, conduction offset +0.59 eV, dipole −0.02 eV and work of separation 0.61 J/m², with a bare ionisation energy of 8.28 eV for HfZrO₄ and O–Ge nearest across (its joined cell's furthest atom, of Se, moved 1.29 Å; less sure, for a rearranged joined cell)"], "bonding": "shortest distance across 1.98 Å (O–Ge, the film's atom first); contacts within 1.17 times their covalent radii and 0.7 Å of both atoms' shortest: O–Ge 1.2 per nm² at 1.98 Å, Zr–Ge 1.2 per nm² at 3.09 Å, Hf–Ge 1.2 per nm² at 3.17 Å", "structure": {"cell_A": [[-7.571, 0.0, 0.0], [-3.785, -10.904, 0.0], [0.0, 0.0, 57.6]], "symbols": "Ge Se Se Ge Ge Se Se Ge Ge Se Se Ge Ge Se Se Ge Ge Se Se Ge Ge Se Se Ge Ge Se Se Ge Ge Se Se Ge Ge Se Se Ge Ge Se Se Ge Ge Se Se Ge Ge Se Se Ge Ge Se Se Ge Ge Se Se Ge Ge Se Se Ge Ge Se Se Ge Ge Se Se Ge Ge Se Se Ge Ge Se Se Ge Ge Se Se Ge O O Zr Hf O O O O Hf Zr O O O O Zr Hf O O O O Hf Zr O O O O Zr Hf O O O O Hf Zr O O O O Zr Hf O O O O Hf Zr O O O O Zr Hf O O O O Hf Zr O O O O Zr Hf O O O O Hf Zr O O O O Zr Hf O O O O Hf Zr O O O O Zr Hf O O O O Hf Zr O O O O Zr Hf O O O O Hf Zr O O O O Zr Hf O O O O Hf Zr O O O O Zr Hf O O O O Hf Zr O O O O Zr Hf O O O O Hf Zr O O", "substrate_atoms": 80, "positions_from_the_learned_potential_A": [[-4.73, -10.39, 6.6], [-6.62, -9.37, 7.96], [-4.73, -1.71, 7.88], [-6.63, -6.8, 8.42], [-6.63, -1.33, 9.56], [-4.73, -7.1, 10.09], [-6.62, -3.82, 10.17], [-4.73, -9.61, 10.74], [-4.73, -4.09, 11.87], [-6.62, -9.29, 12.43], [-4.73, -1.61, 12.53], [-6.62, -6.8, 13.01], [-6.62, -1.34, 14.24], [-4.73, -7.06, 14.72], [-6.62, -3.84, 14.82], [-4.73, -9.56, 15.3], [-4.73, -4.11, 16.52], [-6.62, -9.29, 17.0], [-4.73, -1.61, 17.11], [-6.62, -6.8, 17.59], [-6.62, -1.34, 18.81], [-4.73, -7.06, 19.29], [-6.62, -3.84, 19.39], [-4.73, -9.56, 19.87], [-4.73, -4.11, 21.09], [-6.62, -9.29, 21.57], [-4.73, -1.61, 21.68], [-6.62, -6.8, 22.16], [-6.62, -1.34, 23.38], [-4.73, -7.06, 23.86], [-6.63, -3.82, 23.87], [-4.74, -9.56, 24.52], [-4.76, -4.13, 25.55], [-6.67, -9.33, 26.21], [-4.75, -1.63, 26.26], [-6.64, -6.84, 26.81], [-6.64, -1.48, 27.93], [-4.76, -7.45, 28.47], [-6.64, -3.97, 28.19], [-4.73, -5.43, 29.88], [-8.52, -10.39, 6.6], [-10.41, -9.37, 7.96], [-0.95, -1.71, 7.88], [-2.84, -6.8, 8.42], [-2.84, -1.33, 9.56], [-8.52, -7.1, 10.09], [-2.84, -3.82, 10.17], [-8.52, -9.61, 10.74], [-8.52, -4.09, 11.87], [-10.41, -9.29, 12.43], [-0.95, -1.61, 12.53], [-2.84, -6.8, 13.01], [-2.84, -1.34, 14.24], [-8.52, -7.06, 14.72], [-2.84, -3.84, 14.82], [-8.52, -9.56, 15.3], [-8.52, -4.11, 16.52], [-10.41, -9.29, 17.0], [-0.95, -1.61, 17.11], [-2.84, -6.8, 17.59], [-2.84, -1.34, 18.81], [-8.52, -7.06, 19.29], [-2.84, -3.84, 19.39], [-8.52, -9.56, 19.87], [-8.52, -4.11, 21.09], [-10.41, -9.29, 21.57], [-0.95, -1.61, 21.68], [-2.84, -6.8, 22.16], [-2.84, -1.34, 23.38], [-8.52, -7.06, 23.86], [-2.83, -3.82, 23.92], [-8.51, -9.57, 24.47], [-8.53, -4.05, 25.71], [-10.38, -9.37, 26.22], [-0.91, -1.54, 26.18], [-2.84, -6.91, 26.81], [-2.8, -1.45, 27.92], [-8.51, -7.11, 28.59], [-2.79, -3.96, 27.98], [-8.57, -4.74, 29.41], [-6.93, -10.28, 51.0], [-2.91, -2.88, 50.65], [-6.91, -8.52, 50.09], [-3.07, -1.07, 49.83], [-5.04, -8.6, 49.4], [-1.1, -0.75, 48.98], [-7.03, -10.0, 48.44], [-3.06, -2.08, 47.9], [-5.11, -9.77, 47.58], [-1.11, -2.27, 47.2], [-5.3, -7.89, 46.85], [-0.72, -0.38, 46.25], [-6.65, -9.85, 45.94], [-2.05, -2.33, 45.24], [-6.33, -7.95, 44.99], [-2.32, -0.44, 44.55], [-4.35, -0.93, 44.32], [-0.37, -0.13, 43.6], [-6.38, -9.48, 43.38], [-2.4, -1.41, 42.66], [-4.43, -9.17, 42.43], [-7.99, -1.65, 42.0], [-4.7, -0.01, 41.74], [-3.86, -10.65, 41.02], [-6.04, -9.25, 40.82], [-1.4, -1.73, 40.1], [-5.69, -0.08, 39.84], [-5.46, -10.74, 39.4], [-3.71, -0.32, 39.17], [-11.08, -10.43, 38.46], [-5.73, -8.87, 38.23], [-1.75, -0.81, 37.52], [-3.79, -1.3, 37.29], [-7.34, -1.05, 36.85], [-7.84, -10.3, 36.59], [-10.79, -10.06, 35.88], [-5.39, -8.62, 35.59], [-0.8, -1.12, 34.97], [-8.79, -10.37, 34.66], [-4.78, -10.13, 34.28], [-6.83, -10.54, 33.97], [-2.85, -2.58, 33.36], [-5.04, -8.3, 32.88], [-1.06, -0.35, 32.43], [-3.04, -0.62, 32.07], [-6.76, -0.47, 31.75], [-7.0, -9.74, 31.19], [-2.98, -2.22, 30.82], [-6.93, -3.01, 51.0], [-6.7, -6.52, 50.65], [-6.91, -1.25, 50.09], [-6.85, -4.71, 49.83], [-5.04, -1.33, 49.4], [-4.88, -4.38, 48.98], [-7.03, -2.73, 48.44], [-6.84, -5.72, 47.9], [-5.11, -2.5, 47.58], [-4.9, -5.9, 47.2], [-5.3, -0.62, 46.85], [-4.5, -4.02, 46.25], [-6.65, -2.58, 45.94], [-5.84, -5.97, 45.24], [-6.33, -0.69, 44.99], [-6.11, -4.07, 44.55], [-8.14, -4.56, 44.32], [-4.16, -3.77, 43.6], [-6.38, -2.21, 43.38], [-6.19, -5.05, 42.66], [-4.43, -1.9, 42.43], [-4.21, -5.29, 42.0], [-8.49, -3.64, 41.74], [-3.86, -3.38, 41.02], [-6.04, -1.99, 40.82], [-5.19, -5.36, 40.1], [-1.9, -3.72, 39.84], [-5.46, -3.47, 39.4], [-7.49, -3.96, 39.17], [-3.51, -3.16, 38.46], [-5.73, -1.6, 38.23], [-5.54, -4.44, 37.52], [-7.57, -4.93, 37.29], [-3.56, -4.68, 36.85], [-7.84, -3.04, 36.59], [-3.21, -2.79, 35.87], [-5.38, -1.36, 35.59], [-4.58, -4.74, 34.97], [-1.24, -3.1, 34.67], [-4.76, -2.86, 34.26], [-6.83, -3.28, 33.94], [-6.67, -6.27, 33.36], [-5.02, -0.95, 32.87], [-4.85, -3.98, 32.41], [-6.86, -4.22, 32.08], [-2.95, -4.0, 31.68], [-7.01, -2.44, 31.24], [-6.32, -5.99, 30.85], [-3.14, -6.65, 51.0], [-10.48, -10.15, 50.65], [-3.13, -4.88, 50.09], [-3.07, -8.34, 49.83], [-8.82, -4.96, 49.4], [-8.67, -8.02, 48.98], [-3.24, -6.36, 48.44], [-10.63, -9.35, 47.9], [-8.9, -6.14, 47.58], [-8.69, -9.54, 47.2], [-1.52, -4.26, 46.85], [-8.29, -7.65, 46.25], [-2.87, -6.22, 45.94], [-9.62, -9.6, 45.24], [-2.55, -4.32, 44.99], [-9.89, -7.71, 44.55], [-4.35, -8.2, 44.32], [-7.95, -7.4, 43.6], [-2.59, -5.84, 43.38], [-9.97, -8.68, 42.66], [-8.22, -5.54, 42.43], [-7.99, -8.92, 42.0], [-4.7, -7.27, 41.74], [-7.64, -7.02, 41.02], [-2.25, -5.62, 40.82], [-8.97, -9.0, 40.1], [-5.69, -7.35, 39.84], [-9.25, -7.1, 39.4], [-3.71, -7.59, 39.17], [-7.3, -6.8, 38.46], [-1.95, -5.24, 38.23], [-9.33, -8.08, 37.52], [-3.79, -8.57, 37.29], [-7.34, -8.32, 36.85], [-4.06, -6.67, 36.59], [-7.01, -6.42, 35.88], [-9.18, -5.0, 35.59], [-8.37, -8.38, 34.95], [-5.0, -6.73, 34.64], [-8.57, -6.49, 34.26], [-3.05, -6.95, 33.94], [-10.43, -9.87, 33.38], [-8.82, -4.6, 32.89], [-8.63, -7.61, 32.35], [-3.04, -8.03, 32.06], [-6.74, -7.82, 31.74], [-3.41, -6.23, 31.21], [-10.52, -9.63, 30.81]], "relaxed_positions_A": [[-4.73, -10.39, 6.6], [-6.62, -9.37, 7.96], [-4.73, -1.71, 7.88], [-6.63, -6.8, 8.42], [-6.63, -1.33, 9.56], [-4.73, -7.1, 10.09], [-6.62, -3.82, 10.17], [-4.73, -9.61, 10.74], [-4.73, -4.09, 11.87], [-6.62, -9.29, 12.43], [-4.73, -1.61, 12.53], [-6.62, -6.8, 13.01], [-6.62, -1.34, 14.24], [-4.73, -7.06, 14.72], [-6.62, -3.84, 14.82], [-4.73, -9.56, 15.3], [-4.73, -4.11, 16.52], [-6.62, -9.29, 17.0], [-4.73, -1.61, 17.11], [-6.62, -6.8, 17.59], [-6.62, -1.34, 18.81], [-4.73, -7.06, 19.29], [-6.62, -3.84, 19.39], [-4.73, -9.56, 19.87], [-4.73, -4.11, 21.09], [-6.62, -9.29, 21.57], [-4.73, -1.61, 21.68], [-6.62, -6.8, 22.16], [-6.62, -1.34, 23.38], [-4.73, -7.06, 23.86], [-6.61, -3.82, 23.9], [-4.74, -9.55, 24.54], [-4.74, -4.15, 25.58], [-6.66, -9.33, 26.25], [-4.72, -1.62, 26.28], [-6.66, -6.86, 26.86], [-6.6, -1.49, 27.97], [-4.8, -7.41, 28.59], [-6.62, -4.04, 28.17], [-4.88, -5.24, 29.77], [-8.52, -10.39, 6.6], [-10.41, -9.37, 7.96], [-0.95, -1.71, 7.88], [-2.84, -6.8, 8.42], [-2.84, -1.33, 9.56], [-8.52, -7.1, 10.09], [-2.84, -3.82, 10.17], [-8.52, -9.61, 10.74], [-8.52, -4.09, 11.87], [-10.41, -9.29, 12.43], [-0.95, -1.61, 12.53], [-2.84, -6.8, 13.01], [-2.84, -1.34, 14.24], [-8.52, -7.06, 14.72], [-2.84, -3.84, 14.82], [-8.52, -9.56, 15.3], [-8.52, -4.11, 16.52], [-10.41, -9.29, 17.0], [-0.95, -1.61, 17.11], [-2.84, -6.8, 17.59], [-2.84, -1.34, 18.81], [-8.52, -7.06, 19.29], [-2.84, -3.84, 19.39], [-8.52, -9.56, 19.87], [-8.52, -4.11, 21.09], [-10.41, -9.29, 21.57], [-0.95, -1.61, 21.68], [-2.84, -6.8, 22.16], [-2.84, -1.34, 23.38], [-8.52, -7.06, 23.86], [-2.83, -3.82, 23.94], [-8.52, -9.55, 24.51], [-8.51, -4.13, 25.65], [-10.4, -9.34, 26.27], [-0.87, -1.59, 26.22], [-2.87, -6.9, 26.91], [-2.77, -1.5, 27.97], [-8.52, -7.15, 28.68], [-2.81, -4.02, 28.01], [-8.58, -4.76, 29.44], [-6.94, -10.27, 51.0], [-2.92, -2.87, 50.65], [-6.92, -8.5, 50.09], [-3.08, -1.06, 49.82], [-5.05, -8.58, 49.4], [-1.11, -0.73, 48.98], [-7.04, -9.98, 48.44], [-3.07, -2.07, 47.9], [-5.12, -9.76, 47.58], [-1.12, -2.25, 47.2], [-5.31, -7.88, 46.85], [-0.73, -0.37, 46.24], [-6.66, -9.84, 45.93], [-2.06, -2.32, 45.24], [-6.34, -7.94, 44.99], [-2.33, -0.42, 44.55], [-4.36, -0.91, 44.32], [-0.38, -0.12, 43.6], [-6.39, -9.46, 43.38], [-2.41, -1.4, 42.66], [-4.44, -9.15, 42.43], [-8.0, -1.64, 42.0], [-4.71, 0.01, 41.74], [-3.87, -10.64, 41.02], [-6.05, -9.24, 40.82], [-1.41, -1.71, 40.1], [-5.7, -0.07, 39.84], [-5.47, -10.72, 39.4], [-3.72, -0.31, 39.17], [-11.09, -10.42, 38.46], [-5.74, -8.86, 38.23], [-1.76, -0.79, 37.52], [-3.8, -1.28, 37.28], [-7.35, -1.03, 36.85], [-7.85, -10.29, 36.59], [-10.81, -10.04, 35.9], [-5.4, -8.6, 35.6], [-0.8, -1.1, 34.98], [-8.8, -10.35, 34.65], [-4.79, -10.12, 34.27], [-6.83, -10.54, 33.98], [-2.88, -2.59, 33.38], [-5.04, -8.27, 32.87], [-1.07, -0.34, 32.43], [-3.05, -0.62, 32.06], [-6.77, -0.43, 31.74], [-7.02, -9.73, 31.23], [-3.02, -2.23, 30.85], [-6.94, -3.0, 51.0], [-6.71, -6.5, 50.65], [-6.92, -1.23, 50.09], [-6.86, -4.69, 49.82], [-5.05, -1.31, 49.4], [-4.89, -4.37, 48.98], [-7.04, -2.71, 48.44], [-6.85, -5.7, 47.9], [-5.12, -2.49, 47.58], [-4.91, -5.89, 47.2], [-5.31, -0.61, 46.85], [-4.52, -4.0, 46.24], [-6.66, -2.57, 45.93], [-5.85, -5.95, 45.24], [-6.34, -0.67, 44.99], [-6.12, -4.06, 44.55], [-8.15, -4.55, 44.32], [-4.17, -3.75, 43.6], [-6.39, -2.19, 43.38], [-6.2, -5.03, 42.66], [-4.44, -1.89, 42.43], [-4.22, -5.27, 42.0], [-8.5, -3.62, 41.74], [-3.87, -3.37, 41.02], [-6.05, -1.97, 40.82], [-5.2, -5.35, 40.1], [-1.91, -3.7, 39.84], [-5.47, -3.45, 39.4], [-7.5, -3.94, 39.17], [-3.52, -3.15, 38.46], [-5.74, -1.59, 38.23], [-5.55, -4.43, 37.52], [-7.58, -4.92, 37.28], [-3.57, -4.67, 36.85], [-7.85, -3.02, 36.59], [-3.24, -2.77, 35.89], [-5.4, -1.34, 35.6], [-4.59, -4.73, 34.98], [-1.25, -3.09, 34.66], [-4.79, -2.85, 34.26], [-6.85, -3.27, 33.97], [-6.67, -6.27, 33.38], [-5.03, -0.94, 32.89], [-4.89, -3.97, 32.45], [-6.9, -4.2, 32.08], [-3.0, -4.04, 31.69], [-7.02, -2.41, 31.26], [-6.38, -5.92, 30.86], [-3.15, -6.63, 51.0], [-10.49, -10.14, 50.65], [-3.14, -4.87, 50.09], [-3.08, -8.33, 49.82], [-8.83, -4.95, 49.4], [-8.68, -8.0, 48.98], [-3.25, -6.35, 48.44], [-10.64, -9.34, 47.9], [-8.91, -6.12, 47.58], [-8.7, -9.52, 47.2], [-1.53, -4.24, 46.85], [-8.3, -7.64, 46.24], [-2.88, -6.2, 45.93], [-9.63, -9.59, 45.24], [-2.56, -4.3, 44.99], [-9.9, -7.69, 44.55], [-4.36, -8.18, 44.32], [-7.96, -7.39, 43.6], [-2.6, -5.83, 43.38], [-9.98, -8.67, 42.66], [-8.23, -5.52, 42.43], [-8.0, -8.91, 42.0], [-4.71, -7.26, 41.74], [-7.65, -7.0, 41.02], [-2.26, -5.6, 40.82], [-8.98, -8.98, 40.1], [-5.7, -7.34, 39.84], [-9.26, -7.09, 39.4], [-3.72, -7.58, 39.17], [-7.31, -6.78, 38.46], [-1.96, -5.22, 38.23], [-9.34, -8.06, 37.52], [-3.8, -8.55, 37.28], [-7.35, -8.3, 36.85], [-4.07, -6.66, 36.59], [-7.03, -6.4, 35.89], [-9.19, -4.98, 35.61], [-8.37, -8.37, 34.97], [-5.01, -6.72, 34.63], [-8.58, -6.48, 34.25], [-3.05, -6.95, 33.97], [-10.44, -9.86, 33.39], [-8.84, -4.59, 32.93], [-8.62, -7.61, 32.38], [-3.03, -7.97, 32.04], [-6.75, -7.79, 31.72], [-3.29, -6.15, 31.28], [-10.52, -9.59, 30.82]], "largest_force_eV_per_A": 0.069}, "notes_on_the_results": {"warnings": ["HfZrO₄'s bare levels, and so the dipole, are those of its partly filled plane, and may be far from a real surface's. So may the line-up, where the crystals hardly bond.", "The joined cell has rearranged, moving an atom of Ge in GeSe by 1.2 Å, and another search could end elsewhere.", "The calculated cell of GeSe differs in shape from its measured one by over 5%, so the fit and the strains may not be the real crystal's."]}, "run_times": ["structure search with the learned potential PET-MAD and D3 (224 atoms): 638 s on 16 vCPUs (AMD EPYC).", "r²SCAN+rVV10 potentials and edges of a bulk crystal in our DFT code, 2 runs (8 to 12 atoms): 6 to 7 s each on 16 vCPUs (AMD EPYC).", "HSE06 band edges of a bulk crystal in our DFT code, 2 runs (8 to 12 atoms): 9 to 10 s each on 16 vCPUs (AMD EPYC).", "r²SCAN+rVV10 relaxation of a slab in our DFT code, 5 runs (80 to 224 atoms): 69 to 1,185 s each on 16 vCPUs (AMD EPYC, Intel Xeon).", "r²SCAN+rVV10 single point of a slab in our DFT code, 5 runs (80 to 224 atoms): 65 to 729 s each on 16 vCPUs (AMD EPYC, Intel Xeon)."]}